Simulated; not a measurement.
{"formula": "Na4PbSi2Te6", "space_group": "C2", "property": "spin–orbit splittings at the band edges", "method": {"name": "r²SCAN with spin–orbit coupling", "program": "dft", "known_error": "In our tests on 11 semiconductors with no atom heavier than tellurium, r²SCAN's split-off energies were typically 5% under the measured ones (in Carrier and Wei, arXiv:cond-mat/0403409), while its gaps are usually too narrow, and its spin splittings have had only one test against measurement (Sakano et al., arXiv:1205.3005)."}, "notes": ["The bands, and so the gap, were made self-consistent with spin–orbit coupling, with no atom moved.", "Coordinates of k are in the reciprocal axes of the conventional cell.", "The remaining notes are on the crystal's structure and ground state.", "Without spin–orbit coupling, the gap in r²SCAN+rVV10 of a compound of Pb, Bi or Po can be far wider than the real one, as it is in PbTe and Bi₂Te₃.", "With spin–orbit coupling a gap in r²SCAN+rVV10 is usually too narrow, so it needn't be nearer the real one than the gap without."], "structure": {"cell": {"a": 7.589, "b": 13.13, "c": 8.365, "beta": 107.63}, "sites": [["Na", "2a", 0, 0, 0], ["Na", "2a", 0, 0.3248, 0], ["Na", "2a", 0, 0.6605, 0], ["Na", "2b", 0, 0.4945, 0.5], ["Pb", "2b", 0, 0.1623, 0.5], ["Si", "4c", 0.0482, 0.8285, 0.6473], ["Te", "4c", 0.2344, 0.8297, 0.2562], ["Te", "4c", 0.2359, 0.6696, 0.7431], ["Te", "4c", 0.2411, 0.9852, 0.746]], "relaxed_in": "r²SCAN+rVV10", "starting_structure": "a guess, made by putting other elements into another crystal's structure, and relaxing or resizing it with learned potentials"}, "values": {"r²SCAN_gap_without_the_coupling_eV": 1.8, "r²SCAN_gap_with_the_coupling_eV": 1.54, "valence_top_at": "near k = (0.21, 0, 0.31)", "conduction_bottom_at": "near k = (0.35, 1, −0.04)", "valence_spin_splitting_meV": 120, "conduction_spin_splitting_meV": 200}, "ground_state": {"method": "r²SCAN+rVV10", "program": "dft", "energy_above_hull_meV_per_atom": 0, "magnetic_order": "none"}, "notes_on_the_results": {"notes": ["Without the coupling, neither edge is a threefold level that lies clear of the other bands, so no split-off energy is given.", "Spins at the valence edge: the band's two branches lie 119 meV apart. The edge lies 0.196 Å⁻¹ from the zone-boundary point k = (0, 0, 0.5), where time reversal makes them meet, and 87 meV higher than the band there. The mean of the two branches is higher at the edge too, and without the coupling the edge already lies 0.20 Å⁻¹ from that point. So it has been moved by something besides the splitting, and no linear coefficient describes it. Close to that point the band's branches part by 2αk, with α of 0.41 eV Å across [2 0 3] and 0.12 along it, which doesn't count as the edge's.", "Spins at the conduction edge: the band's two branches lie 200 meV apart, with their spins along [1 0 2]. The edge is a valley away from the k-points at which time reversal makes them meet, so it has no linear coefficient. Of such points the band comes nearest to the edge at the zone-boundary point k = (0, 0, 0.5), 265 meV higher, near which its branches part by 2αk, with α of 0.47 eV Å roughly along [0 0 1] and next to nothing across it."]}, "run_times": {"this_property": ["r²SCAN single point, 2 runs (13 atoms): 11 s (3×3×3 k-mesh) and 42 s (100 k-points) on 4 vCPUs (Intel Xeon).", "r²SCAN single point with band energies, 2 runs (13 atoms, 3×3×3 k-mesh): 7 s (bands at 42 k-points) and 19 s (bands at 74 k-points) on 16 vCPUs.", "r²SCAN single point with band energies (13 atoms, 3×3×3 k-mesh, bands at 30 k-points): 42 s on 4 vCPUs (Intel Xeon).", "r²SCAN+SOC single point with band energies (13 atoms, 3×3×3 k-mesh, with a search for the band edges over many further k-points): 37 s on 16 vCPUs (AMD EPYC).", "Together these used 23 vCPU-minutes."]}}